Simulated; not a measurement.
{"formula": "Ti5Ru6Sn", "space_group": "Immm", "property": "optical response and colour of a metal", "method": {"name": "r²SCAN", "program": "dft", "known_error": "In our tests on 21 metals, its reflectance near 633 nm missed the measured one by 4 percentage points in the median, but by 19 to 28 in copper, TiN and AuAl₂, and in an earlier test by 38 in VN."}, "notes": ["The spectrum is that of independent particles, without local fields or spin–orbit coupling. The free electrons' damping isn't calculated, but taken as 0.1 eV. The transitions between bands are smeared by 0.1 eV, and their lifetimes, which would smooth peaks and dips, are left out.", "A reflectance is a flat surface's at normal incidence, and the colour is that of its mirror reflection in daylight. They and ε are means over polarisations. The film is free-standing and has that mean ε, and the sunlight is AM1.5G. The sphere is far smaller than the wavelength, and a value for a range is a mean over photon energy.", "The lowest plasmon is taken as the first energy at which ε₁ rises through zero with an ε₂ under 2, or under 5 if that zero is sharp. The strongest peak of energy loss can lie far higher. Over 8 eV ε₁ often grazes zero, so the plasmon can be many eV wide, and another zero could have counted. Its energy hasn't been tested against measurement."], "structure": {"cell": {"a": 4.365, "b": 6.187, "c": 13.102}, "sites": [["Ti", "2a", 0, 0, 0], ["Ti", "4i", 0, 0, 0.3351], ["Ti", "4j", 0.5, 0, 0.1679], ["Ru", "4h", 0, 0.2606, 0.5], ["Ru", "8l", 0, 0.2448, 0.1702], ["Sn", "2d", 0.5, 0, 0.5]], "relaxed_in": "r²SCAN", "starting_structure": "a guess, made by putting other elements into another crystal's structure, and relaxing or resizing it with learned potentials"}, "values": {"unscreened_plasma_energy_of_free_electrons_eV": 1.61, "least_unscreened_plasma_energy_over_polarisations_eV": 1.38, "polarisation_of_plasmon_and_onset": "along a", "lowest_plasmon_eV": 14.85, "interband_onset_eV": null, "reflectance_percent": {"450 nm": 60, "550 nm": 59, "633 nm": 57, "650 nm": 57}, "permittivity_at_633_nm": {"ε1": 23, "ε2": 32}, "interband_ε2": {"0.5 eV": 7.7, "0.75 eV": 12, "1 eV": 16, "1.25 eV": 23, "1.5 eV": 36, "2 eV": 33, "3 eV": 28, "5 eV": 13}, "colour_CIELAB": {"L*": 81, "a*": -1, "b*": -1, "C*": 1}, "sunlight_absorbed_by_an_opaque_piece_percent": 43, "daylight_through_a_10_nm_film_percent": 10, "width_of_hyperbolic_range_eV": 0.0, "absorption_of_a_small_sphere_in_water_um2_per_um3": {"400 to 700 nm": 6.6, "700 to 1350 nm": 1.7}, "mean_interband_ε2_from_800_to_2500_nm": 19}, "ground_state": {"method": "r²SCAN", "program": "dft", "energy_above_hull_meV_per_atom": 8, "magnetic_order": "none"}, "notes_on_the_results": {"notes": ["The free electrons' plasma energy is 1.61 eV (1.8 along a, 1.4 along b and 1.6 along c). The plasmon is given for light polarised along a, where the crystal conducts best. That polarisation's ε₁ first rises through zero at 0.40 eV, but with an ε₂ of 19 that is too damped to count as a plasmon. The lowest zero that is sharp, or has little loss, is the plasmon at 14.85 eV.", "Up to 8 eV, the mean ε₂ of the transitions between bands has local peaks of 39 at 1.6 eV and 38 at 2.3 eV. For light polarised along a, the ε₂ of the transitions between bands is already over 1 at 0.3 eV, the lowest energy that is looked at, so no onset is given. A clear window, in which it stays under 1 just above the plasmon, is looked for only where the plasmon lies under 5 eV.", "The absorption of a small sphere of it in water has no strong, clear peak between 0.5 and 5 eV, but rises to 34 μm² per μm³ by 5 eV. The sphere's plasmon needs ε₁ near −3.5 and a small ε₂.", "From 3.50 eV to 3.63 eV, ε₁ is negative for one polarisation and positive for another, and that is the widest of several such stretches. But to count as hyperbolic it has to be larger in size than ε₂ in both, and no such range is 0.05 eV wide. Within that stretch it comes nearest at 3.57 eV, where ε is −0.74 + 31i along a, 1.9 + 31i along b and −1.5 + 28i along c."]}, "run_times": {"this_property": ["r²SCAN single point with independent-particle optics (12 atoms, 320 k-points, 160-point k-mesh for the optics, 196 bands, k·p interpolation between the k-points): 2.2 min on 4 vCPUs (AMD EPYC)."]}}